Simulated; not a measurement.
{"formula": "Bi2Mg4O9", "space_group": "P-3c1", "property": "surface energy and band edges", "of": {"face": "(0 1 -1 1)", "termination": "O, with Mg at 0.11 Å and O at 0.53 Å beneath it as cut"}, "method": {"name": "r²SCAN on a slab, with HSE06 for the band edges that are marked so", "program": "dft", "known_error": "In our tests on ten faces, ionisation energies were on average 0.4 eV off in HSE06 and 0.8 in r²SCAN, and up to 1.1 and 1.7 too low (MgO), and seven faces' affinities 0.3 and 0.4 eV off on average, and up to 0.9 and 1.2; the surface energy is untested."}, "notes": ["The band edges given are the crystal's own.", "The surface stress is rough: in our test on one face of a metal, it went from 0.8 to 1.9 N/m with the mesh and the thickness.", "The cut isn't flat, but goes round some atoms.", "The cut breaks 15.2 Mg–O (2.06 to 2.17 Å) and 2.5 Bi–O (2.05 Å) bonds per nm², for the two new faces together.", "The slab is bare and stoichiometric. A learned potential (PET-OMat) chose its cut and starting positions, from which r²SCAN relaxed it, with its middle held. A reconstruction may have been missed.", "The remaining notes are on the crystal's structure and ground state.", "The gap in r²SCAN is typically 20 to 30% too narrow, by our tests."], "caution": "Some of these results are doubtful; see the notes after them.", "structure": {"cell": {"a": 5.287, "c": 14.23}, "sites": [["Bi", "4c", 0, 0, 0.1406], ["Mg", "4d", "1/3", "2/3", 0.0166], ["Mg", "4d", "1/3", "2/3", 0.3124], ["O", "6f", 0.2966, 0, 0.25], ["O", "12g", 0.0298, 0.3704, 0.9163]], "relaxed_in": "r²SCAN", "starting_structure": "a calculated one from the Alexandria database", "slab": {"atoms": 150, "thickness_A": 21.8, "surface_cell": {"a": 5.29, "b": 15.18, "gamma": 100.0}}}, "values": {"surface_energy_J_per_m2": 1.55, "ionisation_energy_eV": 6.54, "electron_affinity_eV": 4.69, "ionisation_energy_hse06_eV": 7.16, "electron_affinity_hse06_eV": 4.32, "work_function_eV": 5.64, "gap_at_face_eV": 0.0, "tensile_surface_stress_averaged_over_directions_N_per_m": -0.1, "outer_atoms_move_out_from_slab_middle_A": {"O": 0.02}}, "ground_state": {"method": "r²SCAN", "program": "dft", "energy_above_hull_meV_per_atom": 0, "magnetic_order": "none"}, "notes_on_the_results": {"notes": ["The face has states of its own at the Fermi level. Moments or a larger reconstruction could open a gap and lower the energy.", "HSE06 was run on a mesh that is coarse for a slab with no gap, so its band edges are less sure.", "The values leave out spin–orbit coupling, which takes the crystal's gap from 1.85 to 1.89 eV, and can move both band edges."]}, "run_times": {"this_property": ["The learned potential PET-OMat, first guess at the structure, which DFT may not use (30 atoms): 11 s on 4 vCPUs (AMD EPYC).", "The learned potential PET-OMat, screening and relaxations of candidate slabs, 4 runs: from 90 s (at most 128 atoms, 1 face) to 7.8 min (at most 128 atoms, 11 faces) on 16 vCPUs, summing to 16 min.", "r²SCAN relaxation in a fixed cell (30 atoms, 16 k-points, cell with vacuum, 5 steps): 32 s on 4 vCPUs (Intel Xeon Platinum 8175M).", "r²SCAN relaxation in a fixed cell, 5 runs (cell with vacuum): from 12 s (60 atoms, 16 k-points, 4 steps) to 4.4 min (150 atoms, 21 k-points, 5 steps) on 16 vCPUs (Intel Xeon), summing to 11 min.", "r²SCAN relaxation in a fixed cell (90 atoms, 8 k-points, cell with vacuum, 5 steps): 5 s on one H100 GPU.", "r²SCAN single point, 5 runs: from 12 s (30 atoms, 9 k-points, cell with vacuum) to 72 s (90 atoms, 8 k-points, cell with vacuum) on 4 vCPUs, summing to 2.3 min.", "r²SCAN single point, 7 runs: from 11 s (60 atoms, 16 k-points, cell with vacuum) to 6.4 min (150 atoms, 44 k-points, cell with vacuum) on 16 vCPUs (Intel Xeon), summing to 16 min.", "r²SCAN single point with band energies, 3 runs (cell with vacuum): from 19 s (60 atoms, 16 k-points, bands at 14 k-points) to 8.2 min (150 atoms, 44 k-points, bands at 22 k-points) on 16 vCPUs (Intel Xeon), summing to 11 min.", "r²SCAN single point with band energies (30 atoms, 36 k-points, bands at 1 k-point): 10 s on 4 vCPUs (Intel Xeon).", "HSE06 single point with band energies (30 atoms, 36 k-points, bands at 1 k-point): 44 s on 16 vCPUs (AMD EPYC).", "HSE06 single point, 3 runs (cell with vacuum): from 22 s (30 atoms, 9 k-points) to 15 min (90 atoms, 8 k-points) on 16 vCPUs (Intel Xeon), summing to 17 min.", "Together these used 19 vCPU-hours and 5 s of an H100.", "These runs were for 3 cuts of its faces together."]}}